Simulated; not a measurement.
{"step": "Rh(acac)(CO)* → Rh(CO)* + acac*", "abbreviations": {"acac": "acetylacetonate, C5H7O2"}, "face": "RhAl(110)", "about": "Part of a network of reactions for the thermal atomic layer deposition of RhAl on itself. The slab was cut from the crystal at rev-vdW-DF2's lattice (a = 2.990 Å), and is 6.4 Å thick, with its lowest 50% of atoms held and Al and Rh outermost. In rev-vdW-DF2 it had the lowest surface energy of 8 endings of 5 low-index faces that aren't polar, each in its smallest cell, at chemical potentials midway between those of the film's equilibria with its two neighbouring solids. In rev-vdW-DF2's tests of this slab with Cl, CO and an adatom, a finer k-mesh than the energies' moved an energy of adsorption by up to 0.04 eV (2.3%), a wider cell (where the site was the same) by 0.009 eV (0.5%), and more held layers by 0.06 eV (3.7%), where the percentages are of those energies' mean size.", "method": "Plane-wave PAW DFT in our DFT code. rev-vdW-DF2 made the structures and vibrations, from starts that learned potentials proposed, and r²SCAN+rVV10, optB88-vdW and RPBE are single points on those structures. optB88-vdW is close kin to rev-vdW-DF2, so their agreement shows little, and RPBE has no dispersion, so it binds large fragments too weakly. A star marks what is adsorbed. Each fragment is alone in its cell on a clean face, where a film that grows is crowded and rough. Energies are electronic, with no zero-point energy unless they say so. The slab is Al56Rh56, with its lowest 56 atoms held, in a cell of 1.77 nm² by 25 Å, with a dipole correction. Its k-mesh is 2×2 shifted for structures and 2×2 shifted for energies, which are extrapolated from a Gaussian smearing of 0.2 eV. Each energy had a search for lower electronic states. rev-vdW-DF2's also tested for a magnet, and the other methods have spin only where it found one. Wavenumbers are with the slab held still, so by the reduced mass the stretch of a bond to one of its atoms is too low, by up to about half where that atom is much the lighter. Reactants and products are each at their lowest found, and apart, from runs that aren't among those timed here. Atoms count as bonded within 1.22 times the sum of their covalent radii plus 0.1 Å, and hollows of different stacking aren't told apart.", "search": "The learned potential PET-MAD began 32 scans, and refined the lowest, which it also tried at 24 other places. Another learned potential climbed from 32 copies of the lowest tops. DFT tried 2 of the lowest paths, and a lower one may exist. Moves between sites and conformers are taken to be faster than the step. One calculator jumped between all these structures, which is the likely cause of any warning on its trajectory's energy.", "known_errors": ["Against 15 barriers of small molecules on Ru, Rh, Ir and NiAl, derived from measurements (three are those of functionals that match molecular beams, one of them RPBE), the mean absolute error was 0.41 eV (46% of the mean size) in rev-vdW-DF2, 0.50 (55%) in r²SCAN+rVV10, 0.35 (39%) in optB88-vdW and 0.16 (18%) in RPBE. On average rev-vdW-DF2 put the 7 from the gas 0.56 eV (77%) too low, the 5 splittings on the surface 0.29 eV (31%) too low and the 3 recombinations 0.28 eV (22%) too high. In rev-vdW-DF2, 29 differences between them of over 0.2 eV (0.87 on average) were 58% off, and 86% had the right sign. So rev-vdW-DF2 missed our pass mark (0.2 eV and 25%, with differences under 50% off and 85% right in sign). RPBE met it. Trends between faces are barely tested. No measured case had a halogen, a precursor or a large ligand, or was on Mo or a silicide.", "In all 26 whole reactions that were checked against tabulated enthalpies (of metal halides, carbonyls and RuO₄), all four methods put the way from the gaseous precursor to the film too far uphill, by a mean 1.6 to 1.9 eV a molecule (47% to 57% of the mean size). Their spread doesn't show this error, and how it's shared among the steps is unknown.", "A random 162 steps were searched again on PET-MAD alone, about three times as hard and from another seed. In rev-vdW-DF2 its top was over 0.1 eV lower (about 14% of a typical barrier) in 24, and that much higher in 11. Only 10 of the lower ones were converged saddles that lead to the products, and those were at most 0.5 eV lower.", "As a test of the program alone, VASP made r²SCAN+rVV10 single points on the same structures for 1099 steps of smaller fragments without spin. Its barriers differed from our DFT code's by a mean 0.004 eV (0.6% of their mean size), and by at most 0.03."], "outcome": "The top is a saddle that was converged on DFT's forces, with a negative curvature along its mode. DFT relaxations from its two sides gave the structures before and after it. Those could stop at 0.05 eV/Å, so either may be a shelf and no true minimum.", "top_above_the_reactants_eV": {"rev-vdW-DF2": 0.74, "r²SCAN+rVV10": 0.84, "optB88-vdW": 0.58, "RPBE": 0.43, "range": "0.41 eV, 63% of their mean size (0.26 eV without RPBE)"}, "reaction_energy_eV": {"rev-vdW-DF2": 0.28, "r²SCAN+rVV10": 0.38, "optB88-vdW": 0.27, "RPBE": 0.38, "range": "0.11 eV, 34% of their mean size (0.11 eV without RPBE)", "signs": "agree"}, "rates": {"about": "By transition-state theory, at kT/h over the highest in free energy of the top and the two sides, with no tunnelling, diffusion or count of equivalent paths. Where two fragments meet, a constant is per site, and is to be multiplied by both coverages. The adsorbate's atoms vibrate harmonically on a rigid slab, with imaginary modes and those under 50 cm⁻¹ raised to that, which understates the entropy of what is loosely bound.", "°C": [200, 300, 400], "forward": {"rev-vdW-DF2_zero_point_change_to_the_top_eV": 0.01, "rev-vdW-DF2_prefactor_over_the_top_at_300_°C_per_s": "4.1e+13", "log10_rate_constant_per_s": {"rev-vdW-DF2": [5.6, 7.0, 8.0], "r²SCAN+rVV10": [4.4, 6.1, 7.2], "optB88-vdW": [7.2, 8.4, 9.2], "RPBE": [8.5, 9.3, 9.9], "range": [4.1, 3.2, 2.7], "range_without_RPBE": [2.8, 2.3, 2.0]}}, "backward": {"rev-vdW-DF2_zero_point_change_to_the_top_eV": 0.0, "rev-vdW-DF2_prefactor_over_the_top_at_300_°C_per_s": "8.7e+13", "log10_rate_constant_per_s": {"rev-vdW-DF2": [9.0, 9.9, 10.5], "r²SCAN+rVV10": [8.9, 9.8, 10.5], "optB88-vdW": [10.5, 11.2, 11.6], "RPBE": [13.0, 13.1, 13.1], "range": [4.1, 3.3, 2.6], "range_without_RPBE": [1.6, 1.4, 1.1]}}}, "in_rev-vdW-DF2": {"apart": {"Rh(acac)(CO)*": "Rh to 2 Al and 2 Rh; C to 1 Rh (×2); O to 1 Al", "Rh(CO)*": "Rh to 2 Al and 2 Rh", "acac*": "O to 1 Al; C to 1 Rh (×2); O to 1 Al and 1 Rh"}, "along_the_path": {"before": {"eV_against_the_top_on_the_structures_mesh": -0.59, "parting_Rh1–C8_Å": 2.25, "bonded": "Rh to 2 Al and 2 Rh; O to 1 Al (×2); C to 1 Rh"}, "top": {"eV_against_the_top_on_the_structures_mesh": 0.0, "parting_Rh1–C8_Å": 3.37, "bonded": "Rh to 2 Al and 2 Rh; O to 1 Al; O to 1 Rh"}, "after": {"eV_against_the_top_on_the_structures_mesh": -0.38, "parting_Rh1–C8_Å": 4.97, "bonded": "Rh to 2 Al and 2 Rh; O to 1 Al (×2)"}}, "at_the_top": {"bonds_to_the_slab_Å": {"Rh1–Al(s)": [2.37, 2.39], "Rh1–Rh(s)": [2.83, 2.86], "O7–Al(s)": [1.83], "O15–Rh(s)": [2.24]}, "own_bonds_Å": {"C2–C6": 1.5, "C6–O7": 1.3, "C6–C8": 1.4, "C8–C10": 1.42, "C10–C11": 1.5, "C10–O15": 1.28, "Rh1–C16": 1.85, "C16–O17": 1.16}, "bader_charge_e": -1.77, "bader_charges_e": {"Rh1": -0.7, "C2": 0.01, "C6": 0.72, "O7": -1.33, "C8": -0.06, "C10": 0.79, "C11": 0.01, "O15": -1.17, "C16": 0.9, "O17": -1.13}, "work_function_eV": {"clean": 5.02, "with_it": 4.54}, "d_band_centre_of_the_bonded_atoms_when_clean_eV": -1.62, "largest_move_of_a_slab_atom_Å": 0.19, "wavenumbers_cm-1": "44i 46 49 60 67 77 94 101 104 126 155 159 182 192 211 282 338 361 394 421 477 492 534 607 634 790 910 925 993 1002 1008 1012 1178 1234 1336 1339 1351 1404 1409 1421 1426 1475 1521 1938 2893 2926 2981 2999 3050 3051 3094", "structure_Å": "Rh1 0.00 0.00 1.72; C2 1.95 2.94 3.56; H3 1.33 2.54 4.37; H4 1.29 3.36 2.77; H5 2.56 3.78 3.93; C6 2.84 1.91 2.94; O7 3.61 2.34 1.99; C8 2.86 0.59 3.40; H9 2.27 0.39 4.29; C10 3.73 -0.44 2.96; C11 3.89 -1.67 3.82; H12 3.38 -2.51 3.32; H13 4.96 -1.93 3.88; H14 3.47 -1.55 4.83; O15 4.40 -0.44 1.88; C16 -0.95 1.26 2.69; O17 -1.54 2.02 3.34; Al(s) 1.22 0.89 -0.11; Al(s) -1.36 -0.95 0.00; Rh(s) 1.16 -1.78 -0.15; Rh(s) -1.31 1.74 -0.13; Al(s) 3.61 2.61 0.18; Rh(s) 3.62 0.02 -0.18"}}, "notes": ["Whatever has over nine atoms other than H is in a wider cell than the rest. Each energy is taken against its own cell's clean slab."], "run_times": ["a search for a fragment's poses with the learned potential PET-MAD (129 atoms): 998 s on 16 vCPUs (AMD EPYC).", "a search for a step's saddles with the learned potential PET-MAD (129 atoms): 872 s on 16 vCPUs (AMD EPYC).", "rev-vdW-DF2 search for a saddle and its ends in our DFT code, with the learned potential PET-MAD choosing the steps, 2 runs (129 atoms): 1,131 to 2,211 s each on 16 vCPUs (AMD EPYC).", "rev-vdW-DF2 relaxation of a slab in our DFT code (112 atoms): 67 s on 16 vCPUs (AMD EPYC).", "rev-vdW-DF2 single point on a slab in our DFT code, with a search for lower electronic states, 3 runs (112 to 129 atoms): 44 to 496 s each on 16 vCPUs (AMD EPYC).", "r²SCAN+rVV10 single point on a slab in our DFT code, with a search for lower electronic states, 2 runs (112 to 129 atoms): 207 to 492 s each on 16 vCPUs (AMD EPYC, Intel Xeon).", "optB88-vdW single point on a slab in our DFT code, with a search for lower electronic states, 2 runs (112 to 129 atoms): 58 to 108 s each on 16 vCPUs (AMD EPYC, Intel Xeon).", "RPBE single point on a slab in our DFT code, with a search for lower electronic states, 2 runs (112 to 129 atoms): 45 to 49 s each on 16 vCPUs (AMD EPYC).", "searches for saddles and their ends with a learned potential, and not DFT (129 atoms): 36 s on one shared H100.", "rev-vdW-DF2 force constants of an adsorbate by finite differences in our DFT code, 3 runs (129 atoms): 761 to 997 s each on 16 vCPUs (AMD EPYC)."]}